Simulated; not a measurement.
{"formula": "BaB5O7F3", "space_group": "Cmc2_1", "property": "second-order optical susceptibility", "method": {"name": "r²SCAN perturbation theory to third order, for the electrons at low frequency with the ions held", "program": "The DFT code, with our own scripts for the figures over directions", "known_error": "In our tests on 17 crystals with gaps over 1.5 eV in r²SCAN, a main entry was typically 15% from the one measured with infrared light and at worst 3 times it, in NaNO₂, and small entries were far rougher."}, "notes": ["The response has local fields but no excitons, and keeps r²SCAN's own gap, which is about 7.3 eV on its k-mesh, though a mesh can miss the band edges.", "d is half of χ⁽²⁾, in Voigt's notation with x, y and z along a, b and c. Symmetry, and Kleinman's at low frequency, gives the entries that aren't listed, and all change sign in the inverted crystal.", "A powder's d is Kurtz and Perry's root mean square over orientations, which ignores phase matching. The largest d is a size, without its sign.", "Miller's ratio is the powder's d over the cube of the mean linear susceptibility.", "The remaining notes are on the crystal's structure and ground state.", "The gap in r²SCAN is typically 20 to 30% too narrow, by our tests."], "structure": {"cell": {"a": 10.194, "b": 9.026, "c": 8.27}, "sites": [["Ba", "4a", 0, 0.2527, 0], ["B", "4a", 0, 0.327, 0.3905], ["B", "8b", 0.1356, 0.1524, 0.5814], ["B", "8b", 0.2294, 0.2633, 0.3262], ["O", "4a", 0, 0.1995, 0.5112], ["O", "8b", 0.1129, 0.3245, 0.2845], ["O", "8b", 0.1579, 0.2224, 0.7368], ["O", "8b", 0.2388, 0.1867, 0.4683], ["F", "4a", 0, 0.4579, 0.4841], ["F", "8b", 0.1301, -0.0032, 0.6017]], "relaxed_in": "r²SCAN", "starting_structure": "a guess, made by putting other elements into another crystal's structure, and relaxing or resizing it with learned potentials"}, "values": {"powder_d_pm_per_V": 0.8, "largest_d_with_pump_and_harmonic_polarised_alike_pm_per_V": 1.17, "light_polarised_for_that_d": "at θ = 59° from z and φ = 0° from x", "d_pm_per_V": {"d31": -1.15, "d33": 0.95, "d32": 0.42}, "refractive_indices_for_light_polarised": {"along a": 1.567, "along b": 1.457, "along c": 1.546}, "miller_ratio_pm_per_V": 0.346}, "ground_state": {"method": "r²SCAN", "program": "dft", "energy_above_hull_meV_per_atom": 2, "magnetic_order": "none"}, "run_times": {"this_property": ["r²SCAN DFPT Raman tensors and χ⁽²⁾ with their ground state (32 atoms, 18 k-points, 3×3×3 k-mesh for the density and further k-points of its own for the field's response): 47 s on 16 vCPUs (AMD EPYC)."]}}